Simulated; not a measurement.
{"property": "core-level binding energies and their shifts (XPS)", "surface": "bare Ir(111)", "species": "SiMe3Cl (chlorotrimethylsilane), adsorbed whole. Its Cl is bonded to 1 Ir of the surface.", "structure_from": "r²SCAN+rVV10 in our DFT code relaxed it, after a search with a learned potential. It's the lowest structure found in which the adsorbate stays whole, but the search also met a lower product of a reaction. In that functional it lies at -0.76 eV from the clean slab and the free adsorbate.", "series": ["Core levels after adsorption of trimethylsilyl compounds, Me3SiX, on bare Ir(111), changing the group X", "Core levels after adsorption of the methylchlorosilanes on bare Ir(111), changing the number of Cl", "Core levels after adsorption of SiMe3Cl on the close-packed faces of bare metals, changing the metal"], "slab": "The slab was cut from the bulk crystal, with 4 atomic layers. The lowest 2 are held at the bulk's places. Here its cell has 64 Ir, Si, 3 C, 9 H and Cl in all, on 1.02 nm², which makes 0.98 of the added species per nm².", "definition": "A binding energy is the energy that takes one electron out of that atom's core shell, with the other electrons relaxed and the nuclei held, as in the main line of an X-ray photoelectron spectrum (XPS). It counts from the Fermi level. For a shift from a gas, the clean face's work function is added. A shift is this line less the other, so that a positive one is a higher binding energy. Its initial-state part is the change in the depth of the shell's Kohn–Sham level without a hole, and its final-state part is the rest, which is negative where the hole is better screened. Satellites, multiplets and vibrations are left out.", "method": "Plane-wave PAW DFT in VASP 6.6.1, in r²SCAN, RPBE and PBEsol, all on that one structure, with a cutoff of 450 eV, real-space projectors, Gaussian smearing of 0.15 eV, a shifted 3×3 mesh, and the Coulomb kernel cut off across the vacuum. The PAW files are Ir, Si_GW, C, H and Cl_GW. Each energy is the difference of two self-consistent total energies, with and without the hole (ΔSCF). The hole is spherical and has no spin, and the rest of the core is frozen. The runs have no spin. The electron goes to the Fermi level. Our own classical correction, for a charge and its mirror image with the calculated dipole, takes out the repulsion of the hole's periodic images. Charges are Bader's, from critic2, and count the hole's own. They're only a rough guide to a shift, since a hole makes its atom's basin swell, and the border between two atoms of one element moves easily. So a species' gain of Bader electrons overstates what the hole draws from the slab, most of all where its atom is bonded to the surface. A bond here is a distance within about 0.4 Å of the sum of two covalent radii.", "scale": "The calculation gives only differences, so each functional is made to match one measured line of each element, which no shift depends on: Si 2p3/2 at 107.1 eV in SiH4 gas (our estimate from the 107.3 eV that Ozaki et al., 2016 give for Si 2p, which we take for the doublet's centre); Cl 2p3/2 at 207.39 eV in HCl gas (as given by Beach, 1985); C 1s at 290.84 eV in CH4 gas (as given by Wang and Chong, 2025); Ir 4f7/2 at 60.8 eV from the Fermi level in iridium (as given by the X-Ray Data Booklet).", "known_errors": "Our lab check was on faces of metals, clean and with atoms or small molecules. r²SCAN missed 19 measured shifts of the substrate's own top atoms by 0.07 eV on average, or 20% of their mean size (RPBE by 0.06 eV and PBEsol by 0.06 eV), and by 0.1 at most, and had the right sign in 15 of the 15 of 0.2 eV or more. It missed 34 binding energies by 0.20 eV on average, or 0.05% (RPBE by 0.26 eV and PBEsol by 0.27 eV), and by 0.7 at most. In a change of those from one species or surface to another it missed by 0.29 eV, or 23% of the changes' mean size. That met our own marks. It had no case like this one, with such a species on this sort of substrate, so these values' errors may be larger. On the molecules by which we chose the PAW files, r²SCAN's shifts differed on average from those of all-electron PySCF, whose whole core relaxes, by 0.18 eV for Si (7%; 6 molecules; 0.11 eV in the final-state part alone), 0.09 eV for Cl (3%; 7 molecules; 0.03 eV in the final-state part alone) and 0.05 eV for C (1%; 10 molecules; 0.03 eV in the final-state part alone). No all-electron calculation has tested the frozen core of Ir. In tests on Al, Cu or Ru, a line moved by 0.02 eV on average and 0.07 at most with the holes twice as far apart, at the same coverage (6 holes, in PBEsol); by 0.01 eV on average and 0.02 at most with a finer k-mesh (6 holes, in PBEsol); by 0.04 eV on average and 0.14 at most with a cutoff of 600 eV and exact projectors (6 holes, in r²SCAN). At the top of a tall species the holes' distance moved one by 0.11 eV. No thicker slab of a metal was tested. No shift of a surface species from a free molecule was checked against measurements, and such a one also has the error of the face's vacuum level. The lines are for this coverage, and include the field of the species in the other cells. In three PBEsol tests outside metals, a quarter of the coverage moved a line by 0.14 to 0.37 eV, or 14 to 27% of the species' change to the vacuum level. A line also depends on its structure: bonds 0.02 Å shorter moved one molecule's Hf 4f by 0.22 eV.", "substrate": {"about": "Its own lines are of a hole in a supercell of 64 atoms of the bulk crystal, at the slab's calculated lattice. The scales' crystals have lattices of their own, so even a pure metal's line can differ a little from the one that sets its scale.", "binding_energy_eV": {"Ir 4f7/2": {"r²SCAN": 60.81, "RPBE": 60.81, "PBEsol": 60.81}}, "clean_face's_work_function_eV": {"r²SCAN": 5.56, "RPBE": 5.35, "PBEsol": 5.64}, "work_function_with_the_species_in_r²SCAN_eV": 4.29}, "lines": [{"line": "Si 2p3/2", "atom": "Si1", "which_is": "Si in SiMe3Cl, bonded to 3 C and Cl", "atoms_like_it_with_itself": 1, "bond_lengths_ang": {"C": [1.85, 1.85, 1.86], "Cl": [2.14]}, "height_over_the_clean_face's_outermost_heavy_atom_ang": 3.9, "binding_energy_eV": {"r²SCAN": 100.98, "RPBE": 100.93, "PBEsol": 100.84}, "shifts": [{"from": "free SiMe3Cl's Si bonded to 3 C and Cl", "eV": {"r²SCAN": -0.37, "RPBE": -0.53, "PBEsol": -0.41}, "initial-state_part_in_r²SCAN_eV": 1.42, "final-state_part_in_r²SCAN_eV": -1.79}], "in_r²SCAN": {"bader_charge_without_and_with_the_hole_e": [2.78, 1.84], "species'_gain_of_bader_electrons_with_the_hole": 0.44, "correction_for_the_hole's_images_already_included_eV": -0.15}}, {"line": "Cl 2p3/2", "atom": "Cl2", "which_is": "Cl in SiMe3Cl, bonded to Si, and to Ir of the surface", "atoms_like_it_with_itself": 1, "bond_lengths_ang": {"Si": [2.14], "surface Ir": [2.58]}, "height_over_the_clean_face's_outermost_heavy_atom_ang": 2.6, "binding_energy_eV": {"r²SCAN": 199.26, "RPBE": 199.28, "PBEsol": 199.21}, "shifts": [{"from": "free SiMe3Cl's Cl bonded to Si", "eV": {"r²SCAN": -0.5, "RPBE": -0.63, "PBEsol": -0.47}, "initial-state_part_in_r²SCAN_eV": 2.15, "final-state_part_in_r²SCAN_eV": -2.65}], "in_r²SCAN": {"bader_charge_without_and_with_the_hole_e": [-0.69, -0.09], "species'_gain_of_bader_electrons_with_the_hole": 0.35, "correction_for_the_hole's_images_already_included_eV": -0.08}}, {"line": "C 1s", "atom": "C3", "which_is": "C in SiMe3Cl, bonded to 3 H and Si", "atoms_like_it_with_itself": 3, "bond_lengths_ang": {"H": [1.09, 1.09, 1.1], "Si": [1.85]}, "height_over_the_clean_face's_outermost_heavy_atom_ang": 3.6, "binding_energy_eV": {"r²SCAN": 283.89, "RPBE": 283.96, "PBEsol": 283.85}, "shifts": [{"from": "free SiMe3Cl's C bonded to 3 H and Si", "eV": {"r²SCAN": -0.7, "RPBE": -0.8, "PBEsol": -0.71}, "initial-state_part_in_r²SCAN_eV": 1.15, "final-state_part_in_r²SCAN_eV": -1.85}], "in_r²SCAN": {"bader_charge_without_and_with_the_hole_e": [-0.81, -1.45], "species'_gain_of_bader_electrons_with_the_hole": 0.3, "range_of_the_like_atoms'_initial-state_shifts_from_this_one_eV": [0.0, 0.19], "correction_for_the_hole's_images_already_included_eV": -0.16}}, {"line": "Ir 4f7/2", "atom": "Ir4", "which_is": "surface Ir bonded to 9 Ir, and to Cl of the species", "atoms_like_it_with_itself": 1, "bond_lengths_ang": {"Ir": "2.71 to 2.74", "species Cl": [2.58]}, "height_over_the_clean_face's_outermost_heavy_atom_ang": 0.1, "binding_energy_eV": {"r²SCAN": 60.51, "RPBE": 60.5, "PBEsol": 60.53}, "shifts": [{"from": "the substrate's own line", "eV": {"r²SCAN": -0.3, "RPBE": -0.3, "PBEsol": -0.28}, "initial-state_part_in_r²SCAN_eV": -0.3, "final-state_part_in_r²SCAN_eV": 0.0}], "in_r²SCAN": {"bader_charge_without_and_with_the_hole_e": [0.03, -0.12], "correction_for_the_hole's_images_already_included_eV": 0.0}}], "agreement_of_the_functionals": {"shifts_whose_sign_they_agree_on": 4, "shifts_whose_sign_they_disagree_on": 0, "their_mean_span": "0.11 eV, or 23% of the shifts' mean size"}, "clean_face's_top_atoms'_binding_energies_in_r²SCAN_eV": ["Ir bonded to 9 Ir, 0.0 Å deep: 60.34", "Ir bonded to 12 Ir, 2.2 Å deep: 60.96"], "structure": {"about": "In Å, with z along the outward normal. The atoms with lines are numbered, and the rest of the species and the slab's nearest atoms follow.", "cell_ang": [[10.844, 0.0, 0.0], [-5.422, 9.391, 0.0], [0.0, 0.0, 23.0]], "atoms": ["Si1 0.00 0.00 0.00", "Cl2 -0.01 1.71 -1.29", "C3 1.56 -0.94 -0.32", "Ir4 0.00 1.42 -3.85", "C -0.01 0.81 1.68", "H 0.00 0.04 2.45", "H 0.87 1.43 1.82", "H -0.90 1.42 1.81", "H 1.66 -1.75 0.41", "H 1.54 -1.41 -1.32", "H 2.44 -0.31 -0.27", "C -1.54 -0.96 -0.33", "H -1.52 -1.44 -1.31", "H -1.65 -1.76 0.41", "H -2.43 -0.33 -0.29", "Ir 1.36 -0.94 -3.92", "Ir -1.37 -0.94 -3.92", "Ir -1.35 2.20 -6.07", "Ir 0.00 -0.14 -6.06", "Ir 1.35 2.20 -6.07", "Ir 2.73 1.42 -3.92", "Ir 1.36 3.78 -3.92", "Ir -2.73 1.41 -3.92", "Ir -1.37 3.79 -3.92", "Ir 2.71 6.11 -3.91", "Ir -2.71 6.11 -3.91", "Ir 0.00 -3.28 -3.91"]}, "run_times": ["the ground state of a slab in VASP, in PBEsol and then RPBE and then r²SCAN (78 atoms): 1,983 s on 16 vCPUs (AMD EPYC).", "a core hole of a slab in VASP, in PBEsol and then RPBE and then r²SCAN, 4 runs (78 atoms): 1,958 to 4,453 s each on 16 vCPUs (AMD EPYC)."]}